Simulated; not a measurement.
{"formula": "CoPO4", "space_group": "Pna2_1", "property": "a calculation that gave no result", "of": {"calculation": "magnetocrystalline anisotropy", "settings": {"functional": "r2SCAN", "self-consistent": false}}, "method": {"name": "magnetocrystalline anisotropy, for the crystal as relaxed in r²SCAN+U (U = 2.3 eV on Co)", "program": "dft"}, "notes": ["The remaining notes are on the crystal's structure and ground state.", "In our tests on oxides, the gap in r²SCAN with a U missed measured ones by 0.5 eV on average, and was about as often too wide as too narrow.", "r²SCAN+U can choose the wrong magnetic order, or give one to a crystal that really has none."], "caution": "The crystal's structure or ground state is in some doubt; see the notes after the results.", "structure": {"cell": {"a": 10.273, "b": 7.563, "c": 5.015}, "sites": [["Co", "4a", 0.1055, 0.1924, 0], ["P", "4a", 0.172, 0.9643, 0.5085], ["O", "4a", -0.0714, 0.1837, 0.9534], ["O", "4a", 0.1761, 1.004, 0.8081], ["O", "4a", 0.1363, 1.1335, 0.3573], ["O", "4a", 0.3064, 0.8959, 0.4205]], "relaxed_in": "r²SCAN+U (U = 2.3 eV on Co)", "starting_structure": "a calculated one from the Alexandria database"}, "ground_state": {"method": "r²SCAN+U", "program": "dft", "energy_above_hull_meV_per_atom": 69, "magnetic_order": "antiferromagnetic"}, "notes_on_the_results": {"notes": ["The anisotropy is not settled, since the spins' response to spin–orbit coupling comes out unstable. An unstable response may be the method's fault, or the calculated collinear order may be no minimum.", "The remaining notes are on the crystal's structure and ground state.", "The crystal's relaxation moved far from the starting structure.", "Another structure of this formula, one from the Materials Project in space group Cmcm, lies 54 meV per atom below the crystal.", "Another structure of this formula, one from the Materials Project in space group Pnma, lies 47 meV per atom below the crystal."]}, "run_times": {"this_calculation": ["r²SCAN single point with force-theorem magnetic anisotropy, stopped by an error, 3 runs (24 atoms, 45 k-points, spin-polarised): 61 s to 3.7 min each on 16 vCPUs, summing to 6.8 min."]}}